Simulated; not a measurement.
{"formula": "BaDy2PdO5", "space_group": "P4/mbm", "property": "point defect", "of": {"defect": "K on Ba's site"}, "method": {"name": "r²SCAN supercell at one k-point, searched from several starting structures in PBEsol, relaxed in VASP, given its energies by single points in our DFT code, corrected for its size, and set against HSE06's band edges", "program": "VASP 6.6.1 for the supercells' structures, with our DFT code for their energies, our DFT code for the band edges and the permittivity, and pydefect 0.10.1 for the correction", "known_error": "Twenty-four acceptors' levels were 0.26 eV from measured ones on average, and mostly too deep, and localised holes were up to 0.8 eV too deep; formation energies were 0.5 eV off for Schottky and Frenkel pairs, nearly all in halides, and a like calculation of neutral oxygen vacancies was 0.8 eV off. All those tests but the oxygen vacancies' had VASP's energies for the supercells, and not our DFT code's. The cells weren't relaxed again in our DFT code, which would usually change the energies only slightly. A capture's relaxation and emission peak are more sensitive to that."}, "notes": ["Charges from +1 to −1 were calculated, in a supercell of 72 atoms whose images lie 10.9 Å apart. There, at one mean-value k-point, away from Γ, VASP relaxed ten defect structures with PBEsol, and then, with r²SCAN, the best at each charge that the defect held. A relaxation stops, often at its first step in the second functional, once it is predicted to gain under 4 meV more in the first or 8 meV in the second, and that gain is counted. One that runs out of steps may have up to 50 meV left. The size correction (after Kumagai and Oba) uses a static permittivity of 23.", "Aligned by the mean electrostatic potential, HSE06's valence-band top lies 0.80 eV below r²SCAN's, and its conduction-band bottom 0.60 eV above r²SCAN's, whose gap is 2.49 eV with the supercell's settings. The 4f electrons of Dy are held in the core, so any band edge, level or trapping that they would bring is left out. Unless it is said below, a deep level stays put while those edges move, so its depth changes by that edge's shift.", "Only the nearest neighbours are listed, so longer bonds may be left out. In such a compound of Pd, HSE06's gap may be too wide as well as too narrow, and the levels' depths err with it. The edges' error also passes into the formation energies of charged states, and of those with a shallow or localised carrier.", "The remaining notes are on the crystal's structure and ground state.", "Dy is calculated as trivalent, with its 4f electrons held in the core, so their moment and levels are left out. Its PAW file is pslibrary's, regenerated with an added f projector that was set by agreement with VASP.", "The gap in r²SCAN is usually too narrow, but the 4f levels that are left out, above all Pr's and Tb's, can really lie inside a wide gap, and make the real one narrower still."], "caution": "Some of these results are doubtful; see the notes after them.", "structure": {"cell": {"a": 6.512, "c": 5.855}, "sites": [["Ba", "2a", 0, 0, 0], ["Dy", "4h", 0.1731, 0.6731, 0.5], ["Pd", "2d", 0, 0.5, 0], ["O", "2b", 0, 0, 0.5], ["O", "8k", 0.3591, 0.8591, 0.259]], "relaxed_in": "r²SCAN", "starting_structure": "a measured one from the Crystallography Open Database"}, "values": {"host_band_gap_eV": 3.89, "stable_charges": [0, -1], "further_charges_may_be_stable": true, "transition_levels": [{"charges": "0/-1", "above_valence_band_eV": 0.62, "below_conduction_band_eV": 3.26, "kind": "hole localised at the defect"}], "formation_energy_with_fermi_level_at_valence_band_top_eV": {"+1": 1.37, "0": 0.97, "-1": 1.59}, "formation_energy_with_fermi_level_in_mid_gap_eV": -0.35, "growth_for_these_energies": {"favours_the_defect": "most", "chemical_potentials_from_elements_at_0_K_eV": {"K": -1.89, "Ba": -4.98}, "in_equilibrium_with": ["O₂ gas at 1000 K and 1 bar", "solid Dy₂O₃ from the Materials Project", "solid KPd₂O₃ from the Materials Project", "solid K₃Pd₂O₄ from the Materials Project"]}, "unpaired_electrons": {"0": 1, "-1": 0}, "capture_of_a_carrier": {"charge_before": 0, "captures": "electron", "zero_phonon_line_eV": 3.26, "relaxation_energy_eV": 0.67, "mean_phonon_energy_meV": 65, "huang_rhys_factor": 10.4, "classical_barrier_to_nonradiative_capture_eV": 2.49, "emission_peak_if_radiative_eV": 2.59, "emission_width_at_300_K_eV": 0.53}}, "ground_state": {"method": "r²SCAN", "program": "our DFT code", "energy_above_hull_meV_per_atom": 0, "magnetic_order_without_4f_moments": "none"}, "notes_on_the_results": {"notes": ["The formation energies and levels are from single points in our DFT code with r²SCAN, at the same k-point, on the structures that VASP relaxed: the perfect cell's and the defect's at charges of +1 and −1, and also as the trapped hole distorts it. The elements' energies are our DFT code's too, as the chemical potentials are. The structures, the spins, the orbitals that decide which states count and the relaxation that follows a capture are VASP's. So are r²SCAN's own gap and band edges above, and the energy by which the perfect crystal traps a carrier, which therefore compares only roughly with the energies here. Our DFT code holds the 4f electrons of Dy in the core too, with an f projector that was set by agreement with VASP.", "At the level (0/−1) the hole is localised on a single Pd (one with 4 O neighbours). Its energy is taken from the orbital that it empties, in the distorted cell with that orbital filled, since r²SCAN would spread it out, and moves with the valence-band top from r²SCAN to HSE06. It isn't known whether the defect can turn positive, since no starting structure put a second hole into the first one's distortion.", "At a charge of −1, it has 10 O at 2.96 to 3.00 Å and 4 Pd at 3.25 Å, where Ba had 10 O at 2.93 Å and 4 Pd at 3.26 Å. At a charge of 0 the defect has the localised hole. 52% of its orbital is on one Pd, with 33% in all on two O nearby. The Pd's 4 bonds to O, of 2.00 Å, shorten by between 0.01 and 0.08 Å.", "At a charge of +1 it or the atoms near it can rearrange, but the best such structure that was found misses being stable by 0.40 eV where it comes nearest: it has 8 O at 2.52 to 3.03 Å and 4 Pd at 3.13 to 3.29 Å, where Ba had 10 O at 2.93 Å and 4 Pd at 3.26 Å (of which 2 O are now 3.19 to 3.23 Å away), and lies 0.3 Å off the site, and one O atom has moved 1.2 Å off its site, and two O have formed a bond of 1.57 Å.", "At a charge of 0 the defect can capture an electron from the conduction-band bottom, which frees 3.26 eV. The atoms then move, by 2.0 amu^½ Å in mass-weighted distance, and give 0.67 eV to phonons, so the emission peaks at 2.59 eV. Of that relaxation, 0.26 eV is the correction for the cell's size, mostly for the ions' polarisation beyond it. The motion and its forces are only those within the cell. By the forces that set off that motion, the phonons' mean energy is 65 meV, and so the Huang–Rhys factor is 10. That makes the band 0.49 eV wide at half its height in the cold, and 0.53 eV at 300 K. The two states' parabolas cross 2.5 eV up, which is the classical barrier to capture without light. Any error in HSE06's gap passes into these energies. Stiff modes rule the phonons' mean energy, so the Huang–Rhys factor is a lower bound. The electron is taken from its band's edge, though by this method it first traps itself in this crystal, by 0.88 eV, which would lower the zero-phonon line by as much. In our tests in GaN, this method's emission peaks were 0.15 to 0.9 eV too low.", "By this method a hole also traps itself in the perfect crystal, by 0.41 eV, so no more than the rest of its depth binds it to the defect.", "O₂ is taken as no richer than at 1000 K and 1 bar, and all else is at 0 K. With the Fermi level less than 2.30 eV below the conduction-band bottom its energy is below zero, so it would form until it had pushed the Fermi level back."]}, "run_times": {"this_property": ["Our DFT code, r²SCAN single point (18 atoms, 36 k-points): 13 s on 4 vCPUs (Intel Xeon).", "Our DFT code, HSE06 single point with band energies (18 atoms, 36 k-points, bands at 6 k-points): 2.6 min on 16 vCPUs (Intel Xeon).", "Our DFT code, r²SCAN single point with band energies (18 atoms, 5×5×5 k-mesh, bands at 4 k-points): 21 s on 4 vCPUs (Intel Xeon).", "Our DFT code, r²SCAN DFPT Γ-point phonons, permittivity and Born charges with their ground state (18 atoms, 54 k-points, 96-point k-mesh for the field's response in a reduced basis): 4.4 min on 16 vCPUs (AMD EPYC).", "pydefect, finite-size charge corrections, 18 runs: 2 to 4 s each on 4 vCPUs, summing to 46 s.", "Our DFT code, r²SCAN single point, 4 runs (72 atoms, 1 k-point): from 13 s to 15 s (both of those: charged cell) on 16 vCPUs (Intel Xeon), summing to 55 s.", "Our DFT code, r²SCAN single point with band energies (18 atoms, 5×5×5 k-mesh, bands at 14 k-points): 9 s on 16 vCPUs (Intel Xeon).", "Its runs, timed or not, include those on the perfect crystal, and any on an element, but not those behind its hull of competing phases."]}}